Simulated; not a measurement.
{"what": "The passage of one Ga atom through monolayer h-BN with a four-atom hole (one N and its three neighbours) whose 6 rim atoms are replaced by O.", "series": ["Metals through monolayer h-BN with a four-atom hole (one N and its three neighbours) whose 6 rim atoms are replaced by O (the metal changes)", "Ga through openings in monolayer h-BN (the opening changes)"], "method": "Plane-wave PAW DFT in our DFT code, with a smooth cutoff about 540 eV, Gaussian smearing of 0.01 eV, a dipole correction and a search for lower electronic states at each minimum and top. Structures, and every value that names no other method, are from r²SCAN+rVV10 on Γ alone, at its own lattice constant. The values of HSE06+rVV10, rev-vdW-DF2, RPBE are single points at those structures, and not their own minima or saddles. HSE06's rVV10 has our DFT code's own fitted damping. RPBE has no dispersion. The periodic cell is neutral, with one guest, and the sheet free-standing, with no substrate, metal film or field. Energies are static, with no zero-point or thermal terms, and with collinear spin and no spin–orbit coupling.", "search": "The learned potential PET-MAD-S 1.6 proposed the structures: it dropped the atom on up to ten spots of each face (or of one, where they're alike) and put it at 16 random places in the sheet, all within 3.1 Å of the defect's middle, and relaxed 1 way through, of which 1 had its minima relaxed in DFT. The minima and tops given here were then relaxed in r²SCAN+rVV10, with every atom free and the cell fixed, the tops by a climbing elastic band. The atom was also dropped into the widest channel in r²SCAN+rVV10 itself. The path is the lowest over all those hops, which may be joined through copies by symmetry. Hops that looked far lower than the highest weren't climbed. No path was tried on which the atom stays behind in place of one of the sheet's, so a lower route may exist.", "lab_check": "The barriers are unchecked, as we found no measured one for a metal's passage through a known opening. Against related measurements, mostly on supported sheets or bulk crystals, r²SCAN+rVV10 missed two of our marks. Taking a top under the free atom's energy plus 0.3 eV as passable, it gave 4 of 5 reported outcomes (3 of them inferred with DFT's help), but not the only one that was blocked, Au at bilayer silica. For K on graphene it gave a binding 46% (0.46 eV) stronger, and a height just over 7% lower, than those on graphite, against marks of 25% and 7%. It met our marks on 6 bond lengths in graphene's holes (1.2% off on average; 4 are EXAFS fits of N-doped carbon powders) and on adatoms' sites and magnetism (5 of 6 right, but not Co's site).", "known_errors": "The search can miss a lower path or minimum. A second one, with other random starts and twice the effort, moved 5 of 58 random cases' barriers by over 0.1 eV: one down by 0.4 eV (53%), and four up by 8 to 14%. Another learned potential led DFT to a barrier over 0.1 eV lower in 2 of 27 (by 4 to 5%), and to such a deeper minimum in 1 of 28 (by 7% of its binding). Cells about twice as large moved 10 barriers by 0.05 eV on average (1.5% of their mean, but 45% of the smallest), and their binding energies by up to 7%, though the cases that depend most on the k-mesh weren't among them. In 4 cases VASP, on the same structures, differed by up to 0.02 eV in the barrier (at most 8%) and up to 0.13 eV in the binding energy (29% of that one).", "definitions": "A minimum counts if the guest has pulled none of the sheet's atoms from its place and lies within 3.9 Å of the defect's axis, or else only where no other was found. A landing is the lowest such one that an atom dropped from that side relaxed into, which can lie within the sheet, or at which the proposed paths stopped at over 0.5 Å from the middle on that side, if the way from there has the same top. A barrier is the path's top over that landing, so it leaves out the energy to get away again afterwards. The binding energy is the free atom's and the empty sheet's, less that of the deepest minimum that counts, which needn't lie on the path. A height is over the sheet's middle plane, as that lies about the atom. The solid metal is α-Ga.", "empty_sheet": {"cell": "B33O6N29", "unstrained_lattice_constant_A": 2.499, "faces_are_alike": true, "widest_straight_channel_radius_to_the_nuclei_A": 2.56, "buckling_A": 0.01, "cell_moment_muB": {"r²SCAN+rVV10": 0.0, "HSE06+rVV10": 0.0, "rev-vdW-DF2": 0.0, "RPBE": 0.0}, "highest_filled_and_lowest_empty_level_from_the_upper_vacuum_eV": {"r²SCAN+rVV10": [-6.24, -0.85], "HSE06+rVV10": [-6.8, -1.04]}, "about": "This is the lowest form that was found from starts near the plain cut. One whose atoms have hopped to other sites could be lower.", "largest_move_as_the_opening_relaxed_A": 0.1}, "free_atom_moment_muB": {"r²SCAN+rVV10": 1.0, "HSE06+rVV10": 1.0, "rev-vdW-DF2": 1.0, "RPBE": 1.0}, "energies": {"barrier_from_above_eV": {"r²SCAN+rVV10": 0.37, "HSE06+rVV10": 0.38, "rev-vdW-DF2": 0.44, "RPBE": 0.88}, "binding_energy_eV": {"r²SCAN+rVV10": 0.41, "HSE06+rVV10": 0.39, "rev-vdW-DF2": 0.4, "RPBE": 0.01}, "top_over_the_free_atom_eV": {"r²SCAN+rVV10": -0.04, "HSE06+rVV10": -0.01, "rev-vdW-DF2": 0.04, "RPBE": 0.88}, "deepest_minimum_over_the_solid_metal_eV": {"r²SCAN+rVV10": 2.62}, "top_over_the_solid_metal_eV": {"r²SCAN+rVV10": 2.99}, "deepest_minimum_over_an_adatom_on_the_perfect_sheet_eV": {"r²SCAN+rVV10": -0.09, "HSE06+rVV10": -0.08, "rev-vdW-DF2": -0.09, "RPBE": -0.08}, "top_over_an_adatom_on_the_perfect_sheet_eV": {"r²SCAN+rVV10": 0.28, "HSE06+rVV10": 0.3, "rev-vdW-DF2": 0.35, "RPBE": 0.8}}, "agreement": {"barrier_from_above": "The 4 functionals span 0.51 eV (138% of r²SCAN+rVV10's value), and agree on the sign.", "binding_energy": "The 4 functionals span 0.40 eV (98% of r²SCAN+rVV10's value), and agree on the sign.", "top_over_the_free_atom": "The 4 functionals span 0.92 eV, and differ in sign."}, "rates": {"about": "log₁₀ of the passages a second of an atom at the upper landing, by Arrhenius's law with an assumed, and not calculated, attempt frequency of 10¹³ per second. It leaves out getting away on the far side, and the atom's leaving by easier ways.", "at_100_C": {"r²SCAN+rVV10": 8.0, "HSE06+rVV10": 7.9, "rev-vdW-DF2": 7.1, "RPBE": 1.1, "spread_in_decades": 6.9}, "at_400_C": {"r²SCAN+rVV10": 10.2, "HSE06+rVV10": 10.2, "rev-vdW-DF2": 9.7, "RPBE": 6.4, "spread_in_decades": 3.8}}, "landing_from_above": {"height_A": 2.13, "nearest_neighbours_A": {"O": [2.89, 2.9], "B": [3.04]}, "guest_hirshfeld_moment_muB": 0.76, "guest_bader_charge_e": 0.1, "largest_move_of_a_sheet_atom_A": 0.09, "cell_moment_muB": {"r²SCAN+rVV10": 1.0, "HSE06+rVV10": 1.0, "rev-vdW-DF2": 1.0, "RPBE": 1.0}, "highest_filled_and_lowest_empty_level_from_the_upper_vacuum_eV": {"r²SCAN+rVV10": [-2.57, -1.73], "HSE06+rVV10": [-2.73, -1.54]}}, "top_of_the_path": {"height_A": -0.0, "nearest_neighbours_A": {"O": [2.58, 2.58, 2.59, 2.59, 2.59, 2.59], "B": [2.96, 2.96, 2.96]}, "guest_hirshfeld_moment_muB": 0.73, "guest_bader_charge_e": 0.09, "largest_move_of_a_sheet_atom_A": 0.04, "cell_moment_muB": {"r²SCAN+rVV10": 1.0, "HSE06+rVV10": 1.0, "rev-vdW-DF2": 0.63, "RPBE": 1.0}, "highest_filled_and_lowest_empty_level_from_the_upper_vacuum_eV": {"r²SCAN+rVV10": [-1.54, -1.1], "HSE06+rVV10": [-1.7, -1.32]}, "energy_of_bending_the_sheet_alone_eV": 0.06}, "path": {"about": "From above to below, in r²SCAN+rVV10. Energies count from the landing from above, and the images' include the smearing's entropy.", "steps": [{"minimum_eV": 0.0, "height_A": 2.13, "nearest_neighbours_A": {"O": [2.89, 2.9], "B": [3.04]}}, {"hop": "climbed", "top_eV": "at one of its ends", "images_height_A": [2.13, 1.85, 1.53, 1.2, 0.97], "images_eV": [0.0, 0.03, 0.13, 0.27, 0.3], "images_cell_moment_muB": [1.0, 1.0, 1.0, 1.0, 1.0]}, {"minimum_eV": 0.3, "height_A": 0.97, "nearest_neighbours_A": {"O": [2.74, 2.74, 2.74, 2.75, 2.75, 2.75], "B": [3.1, 3.11, 3.11]}}, {"hop": "climbed", "top_eV": 0.37, "images_height_A": [0.97, 0.53, -0.0, -0.54, -0.97], "images_eV": [0.3, 0.32, 0.37, 0.32, 0.3], "images_cell_moment_muB": [1.0, 1.0, 1.0, 1.0, 1.0]}, {"minimum_eV": 0.3, "height_A": -0.97, "nearest_neighbours_A": {"O": [2.74, 2.74, 2.74, 2.75, 2.75, 2.75], "B": [3.1, 3.11, 3.11]}}, {"hop": "a copy of another by symmetry", "top_eV": "at one of its ends", "images_height_A": [-0.97, -1.2, -1.53, -1.85, -2.13], "images_eV": [0.3, 0.27, 0.13, 0.03, 0.0], "images_cell_moment_muB": [1.0, 1.0, 1.0, 1.0, 1.0]}, {"minimum_eV": 0.0, "height_A": -2.13, "nearest_neighbours_A": {"O": [2.89, 2.9], "B": [3.04]}}], "crosses_this_far_from_the_axis_A": 0.0}, "structures": {"about": "Cartesian positions in Å, from r²SCAN+rVV10, of the guest and of 24 of the sheet's atoms about its way.", "cell": [[14.996, 0.0, 0.0], [-7.498, 12.987, 0.0], [0.0, 0.0, 14.0]], "empty": ["B -2.44 2.88 0.00", "O -1.20 2.26 0.00", "N -2.49 4.33 0.00", "B 1.28 -3.55 0.00", "O 1.35 -2.17 0.00", "O 2.56 -0.09 0.00", "B 0.00 2.93 0.00", "O 1.20 2.26 0.00", "N 0.00 4.36 0.00", "B 2.53 -1.46 0.00", "N 3.78 -2.18 0.00", "B 3.71 0.67 0.00", "N 4.99 -0.01 0.00", "B 2.44 2.88 0.00", "N 3.68 2.13 0.00", "N 2.49 4.33 0.00", "N -3.78 -2.18 0.00", "B -3.71 0.67 0.00", "O -2.56 -0.09 0.00", "N -3.68 2.13 0.00", "B -1.28 -3.55 0.00", "N 0.00 -4.25 0.00", "B -2.53 -1.46 0.00", "O -1.35 -2.17 0.00"], "landing_from_above": ["Ga 0.00 0.79 2.11", "B -2.44 2.88 -0.04", "O -1.20 2.25 -0.08", "N -2.49 4.33 -0.03", "B 1.28 -3.55 0.00", "O 1.35 -2.17 0.00", "O 2.55 -0.09 0.05", "B 0.00 2.94 -0.04", "O 1.20 2.25 -0.09", "N 0.00 4.37 -0.05", "B 2.53 -1.47 0.03", "N 3.78 -2.18 0.03", "B 3.71 0.67 0.02", "N 4.99 -0.01 0.03", "B 2.44 2.88 -0.04", "N 3.68 2.13 0.00", "N 2.49 4.33 -0.03", "N -3.78 -2.18 0.02", "B -3.71 0.67 0.02", "O -2.55 -0.09 0.03", "N -3.68 2.13 -0.01", "B -1.28 -3.55 -0.01", "N 0.00 -4.26 -0.01", "B -2.53 -1.47 0.02", "O -1.35 -2.17 -0.02"], "top_of_the_path": ["Ga 0.00 0.00 0.00", "B -2.45 2.89 0.00", "O -1.20 2.29 0.00", "N -2.49 4.34 0.00", "B 1.28 -3.57 0.00", "O 1.38 -2.19 0.00", "O 2.58 -0.10 0.00", "B 0.00 2.96 0.00", "O 1.20 2.29 0.00", "N 0.00 4.38 0.00", "B 2.56 -1.48 0.00", "N 3.79 -2.19 0.00", "B 3.73 0.67 0.00", "N 5.00 -0.01 0.00", "B 2.45 2.89 0.00", "N 3.69 2.13 0.00", "N 2.50 4.34 0.00", "N -3.79 -2.19 0.00", "B -3.73 0.67 0.00", "O -2.58 -0.10 0.00", "N -3.69 2.13 0.00", "B -1.28 -3.57 0.00", "N 0.00 -4.26 0.00", "B -2.56 -1.48 0.00", "O -1.38 -2.19 0.00"]}, "run_times": ["relaxation with r²SCAN+rVV10 in our DFT code (2 atoms): 4 s on 8 vCPUs (AMD EPYC).", "starting structures, relaxed by the learned potential PET-MAD-S 1.6 (68 atoms): 58 s on 4 vCPUs (AMD EPYC).", "r²SCAN+rVV10 relaxations in our DFT code, with searches for lower electronic states, 7 runs (68 to 69 atoms): 30 to 266 s each on 16 vCPUs (AMD EPYC, Intel Xeon).", "a search for resting places and paths, by the learned potential PET-MAD-S 1.6 (69 atoms): 123 s on 8 vCPUs (Intel Xeon).", "r²SCAN+rVV10 climbing elastic band in our DFT code, with a search for lower electronic states at its top, 2 runs (69 atoms): 392 to 1,231 s each on 16 vCPUs (AMD EPYC, Intel Xeon).", "single points in our DFT code, with searches for lower electronic states, by r²SCAN+rVV10, rev-vdW-DF2, RPBE, 4 runs (1 to 69 atoms): 61 to 339 s each on 16 vCPUs (AMD EPYC, Intel Xeon).", "HSE06+rVV10 single point in our DFT code, started from r²SCAN+rVV10's, with searches for lower electronic states, 3 runs (68 to 69 atoms): 17 to 27 s each on one H100.", "single points in our DFT code, with searches for lower electronic states, by r²SCAN+rVV10 (68 atoms): 28 s on 16 vCPUs (AMD EPYC).", "HSE06+rVV10 single point in our DFT code, started from r²SCAN+rVV10's, with searches for lower electronic states (1 atoms): 23 s on one H200.", "r²SCAN+rVV10 relaxation of the solid metal in our DFT code (4 atoms): 34 s on 8 vCPUs (AMD EPYC)."]}